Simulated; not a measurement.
{"formula": "BaSrAg2S2F2", "space_group": "P4mm", "property": "electric field gradients and quadrupole couplings", "method": {"name": "r²SCAN", "program": "dft", "known_error": "In our tests on 74 crystals, 83 quadrupole couplings of various elements lay typically 10% from the measured ones, and within 25% four times in five, though small ones can be far off."}, "notes": ["The gradients are for atoms at rest. Vzz is the tensor's principal value of largest size. A coupling is the size of eQVzz/h, for the isotope's tabulated quadrupole moment Q (Stone, IAEA, INDC(NDS)-0833, 2021). A site's number counts its element's sites in the structure's order.", "The remaining notes are on the crystal's structure and ground state.", "r²SCAN puts Cu's and Ag's filled d levels too high, so such a compound's gap is typically 0.6 to 1.1 eV too narrow, and can close."], "structure": {"cell": {"a": 4.155, "c": 9.253}, "sites": [["Ag", "2c", 0.5, 0, 0], ["Ba", "1a", 0, 0, 0.3447], ["Sr", "1b", 0.5, 0.5, 0.666], ["S", "1a", 0, 0, 0.8176], ["S", "1b", 0.5, 0.5, 0.1862], ["F", "2c", 0.5, 0, 0.5192]], "relaxed_in": "r²SCAN", "starting_structure": "a calculated one from the Open Quantum Materials Database"}, "values": {"sites": {"Ag": {"Vzz_1e21_V_per_m2": 1.33, "asymmetry": 0.35}, "Ba": {"Vzz_1e21_V_per_m2": -0.012, "asymmetry": 0.0, "isotope": "137Ba", "quadrupole_coupling_size_MHz": 0.066, "highest_NQR_line_MHz": 0.033}, "Sr": {"Vzz_1e21_V_per_m2": 3.25, "asymmetry": 0.0, "isotope": "87Sr", "quadrupole_coupling_size_MHz": 23.9, "highest_NQR_line_MHz": 3.99}, "S1": {"Vzz_1e21_V_per_m2": 2.3, "asymmetry": 0.0, "Vzz_axis": "along c", "isotope": "33S", "quadrupole_coupling_size_MHz": 3.86, "highest_NQR_line_MHz": 1.93}, "S2": {"Vzz_1e21_V_per_m2": 3.81, "asymmetry": 0.0, "Vzz_axis": "along c", "isotope": "33S", "quadrupole_coupling_size_MHz": 6.39, "highest_NQR_line_MHz": 3.2}, "F": {"Vzz_1e21_V_per_m2": -1.22, "asymmetry": 0.09}}}, "ground_state": {"method": "r²SCAN", "program": "dft", "energy_above_hull_meV_per_atom": 6, "magnetic_order": "none"}, "notes_on_the_results": {"notes": ["By Löwdin's projections, S1's p orbital along the axis of Vzz holds 1.61 electrons, and the two across it 1.65 each on average; S2's p orbital along the axis of Vzz holds 1.60 electrons, and the two across it 1.65 each on average. These counts move charge from anions to cations, so they compare only between sites with like neighbours, and to about 0.03 electron. In our tests an imbalance of under 0.2 electron followed the gradient poorly."]}, "run_times": {"this_property": ["r²SCAN single point with electric field gradients (8 atoms, 256 k-points): 10 s on 4 vCPUs (AMD EPYC).", "r²SCAN single point (8 atoms, 256 k-points): 16 s on 4 vCPUs (AMD EPYC).", "Together these used 1.7 vCPU-minutes."]}}